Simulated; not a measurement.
{"formula": "YRhPt2Ge2", "space_group": "P-3m1", "property": "Bader charges", "method": {"name": "r²SCAN, with Bader's analysis of the density", "program": "our DFT code", "known_error": "In our tests on over 100 crystals, our DFT code's and VASP's mean charges of an element differed by 0.01 e in the median, and by about 0.3 e at most, in perchlorates, where our DFT code's match a calculation with all the electrons."}, "notes": ["A Bader charge is not an oxidation state: in a salt it's usually smaller, and in an alloy it also counts how the atoms share the space.", "Our own script averages the atoms' charges, and gives any maximum of the density on a bond between two like atoms of a non-metal or metalloid to those atoms.", "Electrons between the atoms, as in an electride, count as an atom's unless the density has a maximum there.", "The values leave out spin–orbit coupling."], "values": {"mean_charges_e": {"Y": 1.87, "Rh": -0.19, "Pt": -1.23, "Ge": 0.39}, "mean_basin_volumes_Å3": {"Y": 14.8, "Rh": 15.6, "Pt": 22.4, "Ge": 14.4}}, "structure": {"cell": {"a": 4.26, "c": 6.607}, "sites": [["Y", "1a", 0, 0, 0], ["Rh", "1b", 0, 0, 0.5], ["Pt", "2d", "1/3", "2/3", 0.2866], ["Ge", "2d", "1/3", "2/3", 0.6888]], "relaxed_in": "r²SCAN", "starting_structure": "a calculated one from the Alexandria database"}, "ground_state": {"method": "r²SCAN", "program": "our DFT code", "energy_above_hull_meV_per_atom": 57, "magnetic_order": "none"}, "run_times": {"this_property": ["Our DFT code, r²SCAN single point with Bader charges (6 atoms, 972 k-points): 22 s on 4 vCPUs (AMD EPYC)."]}}